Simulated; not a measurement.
{"formula": "Sc3Mg3In2", "space_group": "Pmmm", "property": "relaxed structure and formation energy", "method": {"name": "r²SCAN", "program": "dft", "known_error": "On alloys and other crystals with few anions or none in our tests, it missed measured formation enthalpies by 0.05 eV per atom and volumes by 1.5% on average. Its competing phases and elements may have used any of our builds. Put on one zero, their energies agreed within 0.13 meV per atom in nine of ten, but about one magnetic run in fifty ended in another state."}, "notes": ["The hull is built from a list of measured and predicted phases of these elements, in the same method. Most of those were relaxed by a learned potential and then loosely by DFT, which in a few left the potential's cell as it was.", "In our tests the cohesive energies of 22 transition metals missed by 0.4 eV per atom on average, and a compound carries its elements' errors in proportion.", "The states at the Fermi level are averaged over about 0.1 eV.", "A label such as Sc1 counts that element's sites, in the structure's order.", "The formation energy is relative to hcp Sc (ferromagnetic in r²SCAN, unlike the real metal; the moments lower that metal by about 40 meV per Sc atom), hcp Mg and tetragonal In."], "caution": "Some of these results are doubtful; see the notes after them.", "values": {"formation_energy_eV_per_atom": -0.308, "energy_above_hull_meV_per_atom": 26, "cohesive_energy_eV_per_atom": 3.06, "band_gap_eV": 0.0, "states_at_fermi_level_per_eV_per_atom": 0.63, "unenhanced_sommerfeld_coefficient_mJ_per_K2_per_mol_of_atoms": 1.48, "density_g_per_cm3": 4.08, "volume_Å3_per_atom": 22.27, "magnetic_order": "ferromagnetic", "kind_of_order_is_decided_in_this_method": false, "net_moment_μB_per_formula_unit": 0.85, "dimensions_of_bonding": 3, "is_polar": false, "nearest_neighbours_Å": {"Mg–Mg": 3.07, "Sc–In": 3.09, "Sc–Mg": 3.11}, "neighbours": {"Sc1": "4 In at 3.10 Å, 4 Mg at 3.16 Å and 4 Sc at 3.26 Å [cuboctahedron]", "Sc2": "4 In at 3.09 Å and 8 Mg (4 at 3.11 and 4 at 3.26 Å) [cuboctahedron]", "Sc3": "4 Mg at 3.12 Å, 4 In at 3.14 Å and 4 Sc at 3.26 Å [cuboctahedron]", "Mg1": "4 Mg at 3.07 Å, 4 In at 3.13 Å and 4 Sc at 3.26 Å [cuboctahedron]", "Mg2": "2 Mg at 3.07 Å, 6 Sc (2 at 3.11, 2 at 3.12 and 2 at 3.16 Å) and 4 In at 3.26 Å [cuboctahedron]", "In": "6 Sc (2 at 3.09, 2 at 3.10 and 2 at 3.14 Å) and 6 Mg (2 at 3.13 and 4 at 3.26 Å) [cuboctahedron]"}, "lowest_mixture_of_other_formulas": [{"formula": "Sc5MgIn3", "space_group": "P6_3/mcm", "share_of_atoms": 0.562, "formation_energy_eV_per_atom": -0.46, "structure_is_from": "OQMD"}, {"formula": "ScMg2In", "space_group": "P4/mmm", "share_of_atoms": 0.25, "formation_energy_eV_per_atom": -0.302, "structure_is_from": "Alexandria"}, {"formula": "Mg", "share_of_atoms": 0.188}], "energy_above_that_mixture_meV_per_atom": 26}, "structure": {"cell": {"a": 4.566, "b": 4.656, "c": 8.382}, "sites": [["Sc", "1a", 0, 0, 0], ["Sc", "1c", 0, 0, 0.5], ["Sc", "1f", 0.5, 0.5, 0], ["Mg", "1h", 0.5, 0.5, 0.5], ["Mg", "2r", 0, 0.5, 0.2544], ["In", "2s", 0.5, 0, 0.2507]], "relaxed_in": "r²SCAN", "before_relaxation": {"source": "a calculated one from the Alexandria database", "space_group": "Pmmm", "cell": {"a": 4.683, "b": 4.729, "c": 8.1}, "sites": [["Sc", "1a", 0, 0, 0], ["Sc", "1c", 0, 0, 0.5], ["Sc", "1f", 0.5, 0.5, 0], ["Mg", "1h", 0.5, 0.5, 0.5], ["Mg", "2r", 0, 0.5, 0.255], ["In", "2s", 0.5, 0, 0.2501]]}}, "notes_on_the_results": {"notes": ["DFT reaches this structure both by itself and after a learned potential has taken the relaxation's first steps. No distortion of lower symmetry was looked for, except any that an order of spins or orbitals brings, so the crystal may be unstable against one.", "Another structure of this formula, one from OQMD in space group Pm, lies 1 meV per atom below the crystal, which counts as a tie, and has nearly the same volume.", "The magnetic order is undecided, since the lowest states are too close to rank with confidence. DFT often gives a metal weak moments that the real one lacks, so this one's may not be real."]}, "run_times": {"relaxation_and_ground_state": ["The learned potential PET-MAD, first guess at the structure, which DFT may not use (8 atoms): 12 s on 4 vCPUs (Intel Xeon).", "r²SCAN single point, 10 runs (8 atoms): from 7 s (180 k-points, light settings) to 24 s (48 k-points, spin-polarised) on 4 vCPUs, summing to 2.3 min.", "r²SCAN single point, 11 runs (spin-polarised): from 13 s to 46 s (both of those: 16 atoms, 112 k-points, light settings) on 16 vCPUs (AMD EPYC), summing to 4.5 min.", "r²SCAN relaxation, 5 runs (8 atoms, spin-polarised): from 10 s (90 k-points, 5 steps) to 26 s (216 k-points, 8 steps) on 16 vCPUs (AMD EPYC), summing to 94 s.", "r²SCAN single point (16 atoms, 112 k-points, spin-polarised, light settings): 67 s on 16 vCPUs (AMD EPYC).", "r²SCAN single point with band energies (8 atoms, 512 k-points, bands at 240 k-points, spin-polarised): 21 s on 16 vCPUs (AMD EPYC).", "Together these used 2.2 vCPU-hours."]}}